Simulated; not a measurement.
{"formula": "K2BeCl4", "space_group": "P2_1/m", "property": "electric field gradients and quadrupole couplings", "method": {"name": "r²SCAN+rVV10", "program": "dft", "known_error": "In our tests on 74 crystals, 83 quadrupole couplings of various elements lay typically 10% from the measured ones, and within 25% four times in five, though small ones can be far off."}, "notes": ["The gradients are for atoms at rest. Vzz is the tensor's principal value of largest size. A coupling is the size of eQVzz/h, for the isotope's tabulated quadrupole moment Q (Stone, IAEA, INDC(NDS)-0833, 2021). A site's number counts its element's sites in the structure's order.", "The remaining notes are on the crystal's structure and ground state.", "The gap of a halide in r²SCAN+rVV10 is typically 25 to 35% too narrow, by our tests."], "values": {"sites": {"K1": {"Vzz_1e21_V_per_m2": 0.34, "asymmetry": 0.46, "isotope": "39K", "quadrupole_coupling_size_MHz": 0.492, "highest_NQR_line_MHz": 0.255}, "K2": {"Vzz_1e21_V_per_m2": -1.41, "asymmetry": 0.62, "isotope": "39K", "quadrupole_coupling_size_MHz": 2.05, "highest_NQR_line_MHz": 1.09}, "Be": {"Vzz_1e21_V_per_m2": 0.072, "asymmetry": 0.38, "isotope": "9Be", "quadrupole_coupling_size_MHz": 0.092, "highest_NQR_line_MHz": 0.047}, "Cl1": {"Vzz_1e21_V_per_m2": 8.48, "asymmetry": 0.1, "Vzz_axis": "towards a neighbouring Be", "isotope": "35Cl", "quadrupole_coupling_size_MHz": 16.7, "highest_NQR_line_MHz": 8.39}, "Cl2": {"Vzz_1e21_V_per_m2": 8.85, "asymmetry": 0.29, "Vzz_axis": "towards a neighbouring Be", "isotope": "35Cl", "quadrupole_coupling_size_MHz": 17.5, "highest_NQR_line_MHz": 8.87}, "Cl3": {"Vzz_1e21_V_per_m2": 7.35, "asymmetry": 0.04, "Vzz_axis": "towards a neighbouring Be", "isotope": "35Cl", "quadrupole_coupling_size_MHz": 14.5, "highest_NQR_line_MHz": 7.27}}}, "structure": {"cell": {"a": 6.373, "b": 6.702, "c": 8.732, "beta": 109.7}, "sites": [["K", "2e", 0.1764, 0.25, 0.4077], ["K", "2e", 0.3053, 0.25, 0.9679], ["Be", "2e", 0.6892, 0.25, 0.7787], ["Cl", "2e", 0.847, 0.25, 0.0274], ["Cl", "2e", 0.9078, 0.25, 0.6557], ["Cl", "4f", 0.5092, 0.5072, 0.2803]], "relaxed_in": "r²SCAN+rVV10", "starting_structure": "a calculated one from the Open Quantum Materials Database"}, "ground_state": {"method": "r²SCAN+rVV10", "program": "dft", "energy_above_hull_meV_per_atom": 0, "magnetic_order": "none"}, "notes_on_the_results": {"notes": ["By Löwdin's projections, Cl1's p orbital along the axis of Vzz holds 1.73 electrons, and the two across it 1.92 each on average; Cl2's p orbital along the axis of Vzz holds 1.73 electrons, and the two across it 1.92 each on average; Cl3's p orbital along the axis of Vzz holds 1.73 electrons, and the two across it 1.91 each on average. These counts move charge from anions to cations, so they compare only between sites with like neighbours, and to about 0.03 electron. In our tests an imbalance of under 0.2 electron followed the gradient poorly."]}, "run_times": {"this_property": ["r²SCAN+rVV10 single point with electric field gradients (14 atoms, 120 k-points): 8 s on 16 vCPUs (Intel Xeon).", "r²SCAN+rVV10 single point (14 atoms, 120 k-points): 10 s on 16 vCPUs (Intel Xeon).", "Together these used 4.8 vCPU-minutes."]}}